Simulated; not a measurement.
{"formula": "Ta3Se4S2", "space_group": "P3m1", "property": "a calculation that gave no result", "of": {"calculation": "magnetocrystalline anisotropy", "settings": {"functional": "r2SCAN", "self-consistent": false}}, "method": {"name": "magnetocrystalline anisotropy, for the crystal as relaxed in r²SCAN+rVV10", "program": "dft"}, "notes": ["The remaining notes are on the crystal's structure and ground state.", "The magnetic orders were compared without spin–orbit coupling, which is strong on Ta, and can change which is lowest.", "r²SCAN+rVV10 can give a metal moments that are too large, or that the real one lacks, and can choose the wrong order."], "caution": "The crystal's structure or ground state is in some doubt; see the notes after the results.", "structure": {"cell": {"a": 3.409, "c": 19.702}, "sites": [["Ta", "1a", 0, 0, 0], ["Ta", "1a", 0, 0, 0.3467], ["Ta", "1b", "1/3", "2/3", 0.6676], ["Se", "1a", 0, 0, 0.5823], ["Se", "1a", 0, 0, 0.753], ["Se", "1b", "1/3", "2/3", 0.0853], ["Se", "1b", "1/3", "2/3", 0.9146], ["S", "1b", "1/3", "2/3", 0.269], ["S", "1b", "1/3", "2/3", 0.4245]], "relaxed_in": "r²SCAN+rVV10", "starting_structure": "a calculated one from the Alexandria database"}, "ground_state": {"method": "r²SCAN+rVV10", "program": "dft", "energy_above_hull_meV_per_atom": 21, "magnetic_order": "ferromagnetic", "kind_of_order_is_decided_in_this_method": false}, "notes_on_the_results": {"notes": ["The anisotropy is not settled, since the spins' response to spin–orbit coupling could not be solved.", "The remaining notes are on the crystal's structure and ground state.", "The magnetic order is undecided, since the lowest states are too close to rank with confidence."]}, "run_times": {"this_calculation": ["r²SCAN single point with force-theorem magnetic anisotropy, stopped by an error (9 atoms, 242 k-points, spin-polarised): 63 s on 16 vCPUs (AMD EPYC)."]}}